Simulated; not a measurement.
{"formula": "TaRhAuZn", "space_group": "P4mm", "property": "orbital make-up of the electronic states", "method": {"name": "r²SCAN, with Löwdin's projections of the states", "program": "our DFT code", "known_error": "In our tests on 61 crystals, our DFT code and VASP agreed within 0.05 eV on a centre and 1 point on a share nine times in ten, but another choice of orbitals often changes a share by 10 to 60% of itself, and typically moves a centre by 0.1 eV, or by 0.3 for an early metal's d and 0.7 for a metal's p."}, "notes": ["Our DFT code projects the states on free atoms' orbitals, made orthogonal by Löwdin's method, and our own script averages over energy, so counts and shares are approximate.", "A shell's centre is the mean energy of the middle 80% of its filled states, over all its element's atoms, and its marks are the means around their 10% and 90% points. Its count includes its share of the bonds, so a formally empty shell has one too.", "In our tests against measurement (in arXiv:1505.05245 and arXiv:2007.11150), r²SCAN put the d states of Zn and Cd 1.6 to 3.2 eV too high.", "Energies are from the Fermi level, and states are counted down to −12 eV, or −17 for Ta 5d and Zn 3d. A shell may have gaps between its marks, so its centre is a mean and needn't be a level. Weight in a distant band can pull a mark far out, and the centre too.", "Densities of states are of both spins, and are converged to about 5%, except beside narrow peaks and in dips. Those at the Fermi level are averaged over about 0.1 eV, so beside a steep edge they take in its tail.", "The rest of the states lies in shells that aren't named, such as most elements' outer s, or in no orbital, as between the atoms. Most metals' empty p shells aren't projected on, so their neighbours' counts and shares take in part of that weight.", "These states are calculated without spin–orbit coupling, which would split Au 5d and Ta 5d."], "structure": {"cell": {"a": 2.917, "c": 7.256}, "sites": [["Ta", "1a", 0, 0, 0], ["Rh", "1b", 0.5, 0.5, 0.2455], ["Au", "1b", 0.5, 0.5, 0.7148], ["Zn", "1a", 0, 0, 0.4638]], "relaxed_in": "r²SCAN", "starting_structure": "a calculated one from the Alexandria database"}, "values": {"filled_shells": {"Ta 5d": {"electrons_per_atom": 4.0, "centre_eV": -2.61, "lower_mark_eV": -5.8, "upper_mark_eV": -0.4}, "Rh 4d": {"electrons_per_atom": 8.4, "centre_eV": -2.93, "lower_mark_eV": -5.0, "upper_mark_eV": -1.2}, "Au 5d": {"electrons_per_atom": 9.6, "centre_eV": -5.36, "lower_mark_eV": -7.1, "upper_mark_eV": -3.5}, "Zn 3d": {"electrons_per_atom": 10.0, "centre_eV": -7.47, "lower_mark_eV": -7.9, "upper_mark_eV": -6.4}}, "states_at_the_fermi_level_per_eV_per_atom": 0.41, "mean_states_per_eV_per_atom_in_ranges_from_the_fermi_level": {"−1.5 to 0 eV": 0.61, "−0.3 to 0 eV": 0.48, "0 to 0.3 eV": 0.45, "0 to 1.5 eV": 0.5}, "shares_at_the_fermi_level_percent": {"Ta 5d": 55, "Rh 4d": 16, "Au 5d": 6, "the rest": 22}, "states_at_the_fermi_level_per_eV_per_atom_of_its_element": {"Ta 5d": 0.9, "Rh 4d": 0.25, "Au 5d": 0.1, "Zn 3d": 0.008}}, "ground_state": {"method": "r²SCAN", "program": "our DFT code", "energy_above_hull_meV_per_atom": 61, "magnetic_order": "none"}, "notes_on_the_results": {"notes": ["Within 1.5 eV of the Fermi level the density of states, per eV and atom and averaged over about 0.1 eV, is highest (0.76) at −1.35 eV. Within 1.5 eV of the Fermi level it is lowest (0.40) at +0.05 eV."]}, "run_times": {"this_property": ["Our DFT code, r²SCAN single point with density of states (4 atoms, 720 k-points, 4,356-point k-mesh for the density of states): 37 s on 4 vCPUs (AMD EPYC)."]}}